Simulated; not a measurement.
{"formula": "KTlNiF6", "space_group": "P-31c", "property": "electric field gradients and quadrupole couplings", "method": {"name": "r²SCAN+U (U = 2.4 eV on Ni)", "program": "our DFT code", "known_error": "In our tests on 74 crystals, none a known magnet or with a U, 83 quadrupole couplings lay typically 10% from the measured ones, but small ones can be far off, and in four salts with nearly degenerate d orbitals Fe's Mössbauer splittings were mostly 1.6 to 3 times too large."}, "notes": ["The gradients are for atoms at rest. Vzz is the tensor's principal value of largest size. A coupling is the size of eQVzz/h, for the isotope's tabulated quadrupole moment Q (Stone, IAEA, INDC(NDS)-0833, 2021).", "Spin–orbit coupling is left out, which can move the gradients at and beside Tl. In our tests it moved some heavy elements' by next to nothing, and Bi's in Bi₂Se₃ by over half.", "The gradient at Ni is less sure than the known error says. In our repeats of gradients over 0.3 × 10²¹ V/m² that passed our other checks, our DFT code's and VASP's sizes differed by over a quarter at 17 of 48 sites of Ni and 12 of 44 of Ir, against 4% of all others.", "We haven't compared a gradient at Tl with measurement, so the known error doesn't cover it.", "The gradients are those of the magnetic state, whose order, uneven filling of the orbitals or slight distortion can give a site a gradient or an asymmetry that the structure's symmetry forbids. Where it makes a site's atoms differ, the largest is given. An NQR line leaves out the hyperfine field of that order, which would split it.", "The remaining notes are on the crystal's structure and ground state.", "In our tests on five chlorides and bromides, the gap in r²SCAN with a U was up to 1.5 eV too narrow. We have tested no fluoride, whose gap may be several eV too narrow.", "r²SCAN+U can choose the wrong magnetic order, or give one to a crystal that really has none."], "caution": "Some of these results are doubtful; see the notes after them.", "structure": {"cell": {"a": 5.591, "c": 11.171}, "sites": [["K", "2b", 0, 0, 0], ["Tl", "2c", "1/3", "2/3", 0.25], ["Ni", "2d", "2/3", "1/3", 0.25], ["F", "12i", 0.0226, 0.3811, 0.6497]], "relaxed_in": "r²SCAN+U (U = 2.4 eV on Ni)", "starting_structure": "a calculated one from the Alexandria database"}, "values": {"sites": {"K": {"Vzz_1e21_V_per_m2": -0.88, "asymmetry": 0.0, "Vzz_axis": "along c", "isotope": "39K", "quadrupole_coupling_size_MHz": 1.29, "highest_NQR_line_MHz": 0.644}, "Tl": {"Vzz_1e21_V_per_m2": 12.1, "asymmetry": 0.0}, "Ni": {"Vzz_1e21_V_per_m2": 0.21, "asymmetry": 0.0, "isotope": "61Ni", "quadrupole_coupling_size_MHz": 0.839, "highest_NQR_line_MHz": 0.42}, "F": {"Vzz_1e21_V_per_m2": -8.07, "asymmetry": 0.99}}}, "ground_state": {"method": "r²SCAN+U", "program": "our DFT code", "energy_above_hull_meV_per_atom": 38, "magnetic_order": "ferromagnetic", "kind_of_order_is_decided_in_this_method": false}, "notes_on_the_results": {"notes": ["Where the asymmetry is near 1, Vzz's sign and axis say little.", "The remaining notes are on the crystal's structure and ground state.", "The magnetic order is undecided, since the lowest states are too close to rank with confidence."]}, "run_times": {"this_property": ["Our DFT code, r²SCAN+U single point with electric field gradients (18 atoms, 196 k-points, spin-polarised): 17 s on 16 vCPUs (AMD EPYC)."]}}